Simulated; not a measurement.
{"formula": "Sr2DyNbO6", "space_group": "P2_1/c", "property": "point defect", "of": {"defect": "Zr on Dy's site"}, "method": {"name": "DD-RSH-CAM supercell at one k-point, with the atoms held where r²SCAN left them after a search in PBEsol, and corrected for its size", "program": "VASP 6.6.1, with our DFT code for the band gap and the permittivities, and pydefect 0.10.1 for the correction", "known_error": "Seventeen donors' levels were 0.19 eV from measured ones on average, but the six deeper than 0.1 eV were 0.4 off and the worst 1.7."}, "notes": ["Charges from +1 to −1 were calculated, in a supercell of 80 atoms whose images lie 11.6 Å apart. There, at one mean-value k-point, away from Γ, VASP relaxed eleven defect structures with PBEsol, and then, with r²SCAN, the best at each charge that the defect held. A relaxation stops, often at its first step in the second functional, once it is predicted to gain under 4 meV more in the first or 8 meV in the second, and that gain is counted. One that runs out of steps may have up to 50 meV left. The size correction (after Kumagai and Oba) uses a static permittivity of 29 to 35 by axis.", "Each charge's spin was chosen at a k-point that splits degenerate levels, and in PBEsol unless another came close there, so a higher one may be the true one. Only the nearest neighbours are listed, so longer bonds may be left out.", "The remaining notes are on the crystal's structure and ground state.", "Dy is calculated as trivalent, with its 4f electrons held in the core, so their moment and levels are left out. Its PAW file is pslibrary's, regenerated with an added f projector that was set by agreement with VASP.", "The gap in r²SCAN is usually too narrow, but the 4f levels that are left out, above all Pr's and Tb's, can really lie inside a wide gap, and make the real one narrower still."], "caution": "Some of these results are doubtful; see the notes after them.", "values": {"host_band_gap_eV": 6.16, "stable_charges": [1, 0, -1], "further_charges_may_be_stable": true, "transition_levels": [{"charges": "+1/0", "above_valence_band_eV": 5.25, "below_conduction_band_eV": 0.91}, {"charges": "0/-1", "above_valence_band_eV": 5.91, "below_conduction_band_eV": 0.25}]}, "structure": {"cell": {"a": 5.806, "b": 5.887, "c": 10.067, "beta": 125.01}, "sites": [["Sr", "4e", 0.2583, 0.0375, 0.7496], ["Dy", "2a", 0, 0, 0], ["Nb", "2d", 0.5, 0, 0.5], ["O", "4e", 0.1837, 0.0243, 0.2654], ["O", "4e", 0.2676, 0.6968, 0.0416], ["O", "4e", 0.351, 0.2253, 0.0453]], "relaxed_in": "r²SCAN", "starting_structure": "a calculated one from the Open Quantum Materials Database"}, "ground_state": {"method": "r²SCAN", "program": "our DFT code", "energy_above_hull_meV_per_atom": 0, "magnetic_order_without_4f_moments": "none"}, "notes_on_the_results": {"notes": ["VASP then ran DD-RSH-CAM on four of the defect's structures and on the perfect cell, with the atoms held. Those are the states that were stable in r²SCAN or might become so, with any other spin that lay lowest in PBEsol but that neither of the two could hold, and the hybrid hasn't tested any other charge. The valence-band top is the perfect cell's highest level, moved by r²SCAN's step from its k-point to the true top, and the gap of 6.2 eV is DD-RSH-CAM's by our DFT code. The 4f electrons of Dy are held in the core, so any band edge, level or trapping that they would bring is left out. DD-RSH-CAM's share of exact exchange falls from 100% at short range to 24% at long range, which is the inverse of the crystal's electronic permittivity, and is half way between at 0.3 Å. Where a band edge is made of d levels whose shell isn't full, DD-RSH-CAM's gap can be far too wide: by 1 to 3 eV in the monoxides from MnO to NiO (Liu et al., 2020, J. Phys.: Condens. Matter 32, 015502). In our tests it is 0.7 eV too wide in TiO₂, whose shell is empty, and in LiCoO₂, whose cobalt has no moment, it is 6.5 eV where HSE06 gives 4.2.", "As the Fermi level rises through the gap, the defect's charge goes from +1 to 0, then −1. (+1/0) lies 5.25 eV above the valence-band top and 0.91 eV below the conduction-band bottom. (0/−1) lies 5.91 eV above the valence-band top and 0.25 eV below the conduction-band bottom.", "Counting from the valence-band top, the study from r²SCAN's energies, in HSE06's gap of 4.9 eV, has (+1/0) at 4.34 eV. That puts (+1/0) 0.53 eV below HSE06's conduction-band bottom. That study's energy at a charge of 0 isn't plain r²SCAN's, whose self-interaction tends to spread a carrier. The trapped electron's energy is taken from its orbital, as calculated in the same structure without that carrier.", "At a charge of +1, it has 6 O at 2.12 Å, where Dy had 6 O at 2.24 Å. At a charge of 0, with one unpaired electron and 84% of the atoms' spin on one Nb, it has 6 O at 2.05 to 2.14 Å, where Dy had 6 O at 2.24 Å. At a charge of −1, with two unpaired electrons and 70% of the atoms' spin on two Nb, it has 6 O at 2.12 Å, where Dy had 6 O at 2.24 Å.", "At a charge of −1, DD-RSH-CAM leaves a force of 1.8 eV/Å, net of any in the perfect cell, on an atom, so that state might gain up to some tenths of an eV by relaxing. With self-interaction taken out, the study in r²SCAN traps an electron 0.53 eV from the conduction-band bottom, at a charge of 0. Methods can differ by half an eV or more on such a carrier, even on one structure.", "Where Zr has a partly filled d or f shell, its levels are less sure, since its structures and spins come from semilocal functionals, and a hybrid too can misplace such a shell. At a charge of −1 the extra electrons spread widely from each of the search's usual starting structures that settled in PBEsol, whose conduction band lies too low. So four distorted starting structures were relaxed again at a k-point where that band lies 0.14 eV higher. None gave a settled structure with those electrons localised in the gap. A DX centre isn't ruled out.", "No starting structure put a second electron into the first one's distortion, so a state with two may lie lower than any here, which would deepen its level or add one."]}, "run_times": {"this_property": ["Our DFT code, r²SCAN DFPT permittivity and Born charges with their ground state (20 atoms, 36 k-points, 144-point k-mesh for the field's response in a reduced basis): 2.3 min on 16 vCPUs (AMD EPYC).", "Our DFT code, RPA@r²SCAN dielectric matrix at one q-point with its ground state (20 atoms, 2 k-points, 1,176 empty bands, 150 eV screening cutoff): 28 s on 16 vCPUs (AMD EPYC).", "Our DFT code, DD-RSH-CAM single point (20 atoms, 24 k-points): 47 s on 16 vCPUs (AMD EPYC).", "Our DFT code, DD-RSH-CAM's screened stand-in single point with band energies (20 atoms, 24 k-points, bands at 5 k-points): 2.1 min on 16 vCPUs (AMD EPYC).", "Our DFT code, r²SCAN single point (20 atoms, 36 k-points): 15 s on 4 vCPUs (AMD EPYC).", "Our DFT code, HSE06 single point with band energies (20 atoms, 24 k-points, bands at 5 k-points): 1.9 min on 16 vCPUs (AMD EPYC).", "Our DFT code, r²SCAN single point with band energies (20 atoms, 64 k-points, bands at 4 k-points): 21 s on 4 vCPUs (AMD EPYC).", "Our DFT code, r²SCAN DFPT Γ-point phonons, permittivity and Born charges with their ground state (20 atoms, 36 k-points, 144-point k-mesh for the field's response in a reduced basis): 8.5 min on 16 vCPUs (AMD EPYC).", "pydefect, finite-size charge corrections, 17 runs: 2 to 3 s each on 4 vCPUs, summing to 48 s.", "Its runs, timed or not, include those on the perfect crystal, and the semilocal search for the defect's structures."]}}